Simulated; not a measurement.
{"series": "On bare CaO(100), one Ca atom takes 1 of an anionic ligand", "what_changes": "the ligand", "about": "These values are gathered from the members' own records, and the series may have further members that aren't given here. A pair of members is compared in the methods that have both. The methods disagree on it if two put it in opposite orders, each by more than any stated margin, and it's otherwise too close to tell if one is within that margin. Signs are counted likewise. A percentage is null where the mean size is within the margin. Agreement between methods doesn't show that they're right.", "quantities": [{"quantity": "the energy to take up the last ligand from its acid, in eV", "methods_and_checks": ["A model of a step in thermal atomic layer etching. Materials and reagents are varied systematically, so this pair needn't be a known or workable etch. Each value is the energy of its equation's right side less the left, so a large positive one is a very unfavourable step. What isn't in square brackets is a gas. Each gas is the one written molecule, though some would condense or form dimers, as those of Al and Ga do strongly. Plane-wave PAW DFT, with no zero-point terms. Learned potentials proposed the structures, r²SCAN+rVV10 converged them, and any other method is a single point on those. RPBE has no dispersion term, so can put a state that dispersion binds, as it does a large adsorbed molecule, far too high. This sort missed our check against whether acetylacetone etches oxide powders continuously, a little or not at all, which tests only an order. Over 9 cases, the energy of an atom's whole removal from one flat face in r²SCAN+rVV10 put 7 of 20 like pairs (35%) in the measured order, where the mark was 75% and chance gives 50%. So these energies alone don't tell which oxides an acid etches. No other acid was tested. Split afterwards, 4 of 6 pairs of one valence were right, but only 3 of the other 14. The likely reason is that these energies lack the entropy of the gas that is used up, and so favour a metal that takes more ligands. With two or more ligands on the atom, one search alone can miss a far lower form. "], "members": [{"member": "HCOO", "note": "[surface] + HCOOH → [Ca with 1 HCOO, 1 H].", "r²SCAN+rVV10": -2.32, "HSE06-D3(BJ)": -2.38, "rev-vdW-DF2": -2.07, "RPBE": -1.61, "ωB97M-V": -2.3}, {"member": "OCH₃", "note": "[surface] + CH₃OH → [Ca with 1 OCH₃, 1 H].", "r²SCAN+rVV10": -1.12, "HSE06-D3(BJ)": -1.18, "rev-vdW-DF2": -0.98, "RPBE": -0.57, "ωB97M-V": -1.04}, {"member": "acac", "note": "[surface] + Hacac → [Ca with 1 acac, 1 H]. acac is acetylacetonate.", "r²SCAN+rVV10": -2.23, "HSE06-D3(BJ)": -2.4, "rev-vdW-DF2": -1.92, "RPBE": -1.01, "ωB97M-V": -2.3}, {"member": "hfac", "note": "[surface] + Hhfac → [Ca with 1 hfac, 1 H]. hfac is hexafluoroacetylacetonate.", "r²SCAN+rVV10": -3.15, "HSE06-D3(BJ)": -3.07, "rev-vdW-DF2": -2.68, "RPBE": -1.4, "ωB97M-V": -3.14}, {"member": "tfac", "note": "[surface] + Htfac → [Ca with 1 tfac, 1 H]. tfac is trifluoroacetylacetonate.", "r²SCAN+rVV10": -2.65, "HSE06-D3(BJ)": -2.7, "rev-vdW-DF2": -2.25, "RPBE": -1.15, "ωB97M-V": -2.7}], "agreement": {"margin": 0.03, "all methods but RPBE": {"on_each_member's_sign": {"agree": 5, "disagree": 0}, "on_each_pair's_order": {"agree": 9, "disagree": 0, "too_close_to_tell": 1}}, "all methods": {"on_each_member's_sign": {"agree": 5, "disagree": 0}, "on_each_pair's_order": {"agree": 7, "disagree": 2, "too_close_to_tell": 1}}, "HSE06-D3(BJ) against r²SCAN+rVV10": {"on_each_member's_sign": {"agree": 5, "disagree": 0}, "on_each_pair's_order": {"agree": 9, "disagree": 0, "too_close_to_tell": 1}, "mean_difference": -0.052, "mean_absolute_difference_as_percent_of_the_mean_size": 3.7, "mean_absolute_difference_in_changes_between_members_as_percent_of_their_mean_size": 11.4}, "rev-vdW-DF2 against r²SCAN+rVV10": {"on_each_member's_sign": {"agree": 5, "disagree": 0}, "on_each_pair's_order": {"agree": 10, "disagree": 0}, "mean_difference": 0.314, "mean_absolute_difference_as_percent_of_the_mean_size": 13.7, "mean_absolute_difference_in_changes_between_members_as_percent_of_their_mean_size": 18.1}, "ωB97M-V against r²SCAN+rVV10": {"on_each_member's_sign": {"agree": 5, "disagree": 0}, "on_each_pair's_order": {"agree": 9, "disagree": 0, "too_close_to_tell": 1}, "mean_difference": -0.002, "mean_absolute_difference_as_percent_of_the_mean_size": 2.0, "mean_absolute_difference_in_changes_between_members_as_percent_of_their_mean_size": 8.3}, "RPBE against r²SCAN+rVV10": {"on_each_member's_sign": {"agree": 5, "disagree": 0}, "on_each_pair's_order": {"agree": 8, "disagree": 2}, "mean_difference": 1.15, "mean_absolute_difference_as_percent_of_the_mean_size": 50.0, "mean_absolute_difference_in_changes_between_members_as_percent_of_their_mean_size": 71.2}}}]}